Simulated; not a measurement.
{"formula": "Y3IrAl3SnGe", "space_group": "P-6", "property": "orbital make-up of the electronic states", "method": {"name": "r²SCAN, with Löwdin's projections of the states", "program": "our DFT code", "known_error": "In our tests on 61 crystals, our DFT code and VASP agreed within 0.05 eV on a centre and 1 point on a share nine times in ten, but another choice of orbitals often changes a share by 10 to 60% of itself, and typically moves a centre by 0.1 eV, or by 0.3 for an early metal's d and 0.7 for a metal's p."}, "notes": ["Our DFT code projects the states on free atoms' orbitals, made orthogonal by Löwdin's method, and our own script averages over energy, so counts and shares are approximate.", "A shell's centre is the mean energy of the middle 80% of its filled states, over all its element's atoms, and its marks are the means around their 10% and 90% points. Its count includes its share of the bonds, so a formally empty shell has one too.", "Densities of states are of both spins, and are converged to about 5%, except beside narrow peaks and in dips. Those at the Fermi level are averaged over about 0.1 eV, so beside a steep edge they take in its tail.", "The rest of the states lies in shells that aren't named, such as most elements' outer s, or in no orbital, as between the atoms. Most metals' empty p shells aren't projected on, so their neighbours' counts and shares take in part of that weight.", "The d shell of Y is wide enough to take in part of the neighbours' states, so its weight in the filled states and at the Fermi level can be too high.", "These states are calculated without spin–orbit coupling, which would split Ir 5d and Sn 5p."], "values": {"filled_shells": {"Y 4d": {"electrons_per_atom": 2.2, "centre_eV": -2.75, "lower_mark_eV": -7.0, "upper_mark_eV": -0.6}, "Ir 5d": {"electrons_per_atom": 8.1, "centre_eV": -3.24, "lower_mark_eV": -4.8, "upper_mark_eV": -1.9}, "Al 3p": {"electrons_per_atom": 2.2, "centre_eV": -3.72, "lower_mark_eV": -8.2, "upper_mark_eV": -1.1}, "Sn 5s": {"electrons_per_atom": 1.2, "centre_eV": -8.29, "lower_mark_eV": -9.6, "upper_mark_eV": -4.5}, "Sn 5p": {"electrons_per_atom": 3.0, "centre_eV": -2.97, "lower_mark_eV": -5.8, "upper_mark_eV": -1.3}, "Ge 4s": {"electrons_per_atom": 1.3, "centre_eV": -9.2, "lower_mark_eV": -10.1, "upper_mark_eV": -5.6}, "Ge 4p": {"electrons_per_atom": 3.1, "centre_eV": -3.02, "lower_mark_eV": -5.6, "upper_mark_eV": -1.6}}, "states_at_the_fermi_level_per_eV_per_atom": 0.24, "mean_states_per_eV_per_atom_in_ranges_from_the_fermi_level": {"−1.5 to 0 eV": 0.36, "−0.3 to 0 eV": 0.22, "0 to 0.3 eV": 0.29, "0 to 1.5 eV": 0.51}, "shares_at_the_fermi_level_percent": {"Y 4d": 59, "Al 3p": 17, "Ir 5d": 9, "Sn 5p": 4, "Ge 4p": 3, "the rest": 7}, "states_at_the_fermi_level_per_eV_per_atom_of_its_element": {"Y 4d": 0.42, "Ir 5d": 0.2, "Al 3p": 0.12, "Sn 5s": 0.007, "Sn 5p": 0.08, "Ge 4s": 0.009, "Ge 4p": 0.067}}, "structure": {"cell": {"a": 7.104, "c": 4.27}, "sites": [["Y", "3j", 0.4113, 0.0106, 0], ["Ir", "1a", 0, 0, 0], ["Al", "3k", 0.2246, 0.2198, 0.5], ["Sn", "1d", "1/3", "2/3", 0.5], ["Ge", "1f", "2/3", "1/3", 0.5]], "relaxed_in": "r²SCAN", "starting_structure": "a calculated one from the Open Quantum Materials Database"}, "ground_state": {"method": "r²SCAN", "program": "our DFT code", "energy_above_hull_meV_per_atom": 33, "magnetic_order": "none"}, "notes_on_the_results": {"notes": ["Energies are from the Fermi level, and states are counted down to −12 eV, or −17 for Y 4d, Al 3p, Sn 5s, Sn 5p, Ge 4s and Ge 4p. A shell may have gaps between its marks, so its centre is a mean and needn't be a level. Weight in a distant band can pull a mark far out, and the centre too.", "Within 1.5 eV of the Fermi level the density of states, per eV and atom and averaged over about 0.1 eV, is highest (0.79) at +1.40 eV. Within 1.5 eV of the Fermi level it is lowest (0.16) at −0.60 eV."]}, "run_times": {"this_property": ["Our DFT code, r²SCAN single point with density of states (9 atoms, 288 k-points, 1,815-point k-mesh for the density of states): 30 s on 16 vCPUs (Intel Xeon)."]}}